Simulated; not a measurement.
{"formula": "BeSiN2", "space_group": "Pna2_1", "property": "phonon-limited carrier mobility", "of": {"carriers": "holes"}, "method": {"name": "Iterated Boltzmann equation with all phonons and electron–phonon matrix elements in PBEsol at the structure given, dipoles and quadrupoles included, on bands that our own script fitted to HSE06's, without spin–orbit coupling", "program": "ABINIT 10.8.3, and our DFT code for HSE06's bands", "known_error": "It leaves out defects, dopants and two-phonon scattering, and in our tests on ten mobilities it gave 0.7 to 3.2 times the measured value, and typically 1.7 times."}, "notes": ["The conductivity mass is the harmonic mean over three axes.", "Values without an axis are means over directions.", "The remaining notes are on the crystal's structure and ground state.", "The gap in r²SCAN is typically 20 to 30% too narrow, by our tests."], "caution": "Some of these results are doubtful; see the notes after them.", "structure": {"cell": {"a": 4.971, "b": 5.741, "c": 4.673}, "sites": [["Be", "4a", 0.083, 0.1252, 0], ["Si", "4a", 0.0851, 0.625, -0.0003], ["N", "4a", 0.0847, 0.1281, 0.3795], ["N", "4a", 0.079, 0.6221, 0.374]], "relaxed_in": "r²SCAN", "starting_structure": "a measured one from the Crystallography Open Database"}, "values": {"drift_mobility_300K_cm2_per_V_s": 76, "drift_mobility_by_axis_300K_cm2_per_V_s": {"a": 45, "b": 56, "c": 130}, "weighted_mobility_300K_cm2_per_V_s": 250, "diffusion_coefficient_300K_cm2_per_s": 2.0, "momentum_relaxation_time_300K_fs": 68, "acoustic_branches_share_of_resistance_to_nearest_5_percent": null, "conductivity_mass_300K_in_electron_masses": 1.6, "conductivity_mass_by_axis_300K_in_electron_masses": {"a": 2.6, "b": 2.1, "c": 0.95}, "density_of_states_mass_of_all_valleys_300K_in_electron_masses": 2.2, "effective_density_of_states_300K_1e19_per_cm3": 8.2, "modelled_seebeck_coefficient_at_1e18_per_cm3_300K_microvolt_per_K": 570, "modelled_highest_power_factor_300K_microwatt_per_cm_K2": 41, "electronic_permittivity": 4.1, "static_permittivity": 8.3, "highest_phonon_energy_meV": 137}, "ground_state": {"method": "r²SCAN", "program": "our DFT code", "energy_above_hull_meV_per_atom": 0, "magnetic_order": "none"}, "notes_on_the_results": {"notes": ["Along at least one direction, the mobility isn't converged.", "The holes lie in one valley at Γ. The band nearest the gap holds 72% of the holes, and the next bands hold the rest.", "The acoustic phonons (the three lowest branches) cause about 25% of the resistance, as found by a run with them alone.", "The permittivities are PBEsol's, with its gap widened by 1.48 eV, as much as HSE06 widens it between PBEsol's edges. 1/ε∞ − 1/ε₀, together with the polar phonons' energy, sets how strongly those of long wavelength scatter. At shorter wavelengths the scattering keeps more of PBEsol's own screening.", "The Seebeck coefficient and the power factor are from a model with these carriers alone, in which the conductivity is a power of the energy, fitted to the Boltzmann equation's solution. The power factor is the highest within the doping that the model covers, at about 2 × 10²⁰ per cm³. The model leaves out scattering by dopants, screening by their carriers, and phonon drag. In our tests on 19 samples of seven crystals, within the doping that it covers, it gave 0.3 to 1.4 times the measured Seebeck coefficients, and typically 0.8 times. It gave 1.2 to 6 times four measured power factors. Whether a crystal with so wide a gap can be doped that far isn't calculated.", "With PBEsol's own bands (conductivity mass 1.6 mₑ) and electronic permittivity (4.6), the mobility would be about 0.84 times as high. With a third as many wavevectors for the carriers, the mobility is 24% lower, so a finer mesh would probably raise it further. That is for the mean. The coarser mesh gives 53 along a, 54 along b and 66 along c, so the mobility isn't converged in at least one direction. That coarser mesh, or one like it, gave the acoustic phonons' share and the values on PBEsol's own bands, which may be far off, so the share isn't among the values."]}, "run_times": {"this_property": ["ABINIT, PBEsol search for band valleys with its ground state (16 atoms): 5.4 min on 32 vCPUs (Intel Xeon).", "ABINIT, PBEsol DFPT electron–phonon coupling with its ground state and iterative Boltzmann mobilities (16 atoms, 48-point q-mesh, k-meshes up to 18×18×24 near the band edge): 8.0 h on 60 vCPUs (Intel Xeon)."]}}